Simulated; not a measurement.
{"formula": "Rb2MnHf2Se6", "space_group": "C2/m", "property": "effective masses", "method": {"name": "r²SCAN+rVV10 without spin–orbit coupling or phonons, as the bare bands' conductivity masses, averaged over each edge's carriers at 300 K", "program": "The DFT code and BoltzTraP2 26.3.1", "known_error": "We have no test on magnets, whose masses depend strongly on the functional."}, "notes": ["A carrier's mass is the harmonic mean over directions.", "The distance to the next band is the least at one k-point, among the states within 0.1 eV of the edge.", "The masses are averaged over magnetic domains.", "The moments are held in their order, which a real crystal may have lost at 300 K. Another order, even of nearly the same energy, can halve or double a heavy mass.", "The remaining notes are on the crystal's structure and ground state.", "Without a U, the gap in r²SCAN+rVV10 of a compound with moments on an open d shell can be several times too narrow.", "r²SCAN+rVV10 can choose the wrong magnetic order, or give one to a crystal that really has none."], "caution": "Some of these results are doubtful; see the notes after them.", "values": {"electron_mass_mₑ": 0.84, "electron_masses_by_direction_mₑ": {"along a": 0.51, "along b": 0.79, "normal to the ab plane": 2.8}, "electron_density_of_states_mass_mₑ": 1.8, "effective_density_of_conduction_states_at_300_K_per_cm3": 6.2e+19, "distance_to_the_next_conduction_band_of_its_spin_eV": 0.02, "hole_mass_mₑ": 2.6, "hole_masses_by_direction_mₑ": {"along b": 1.6, "along a": 2.1, "normal to the ab plane": 26}, "hole_density_of_states_mass_mₑ": 4.4, "effective_density_of_valence_states_at_300_K_per_cm3": 2.3e+20, "distance_to_the_next_valence_band_of_its_spin_eV": 0.06}, "structure": {"cell": {"a": 6.711, "b": 11.601, "c": 8.344, "beta": 105.1}, "sites": [["Rb", "4g", 0, 0.1642, 0], ["Mn", "2c", 0, 0, 0.5], ["Hf", "4h", 0, 0.333, 0.5], ["Se", "4i", 0.2826, 0, 0.3122], ["Se", "8j", 0.231, 0.1687, 0.6865]], "relaxed_in": "r²SCAN+rVV10", "starting_structure": "a calculated one from the Alexandria database"}, "ground_state": {"method": "r²SCAN+rVV10", "program": "dft", "energy_above_hull_meV_per_atom": 0, "magnetic_order": "antiferromagnetic"}, "notes_on_the_results": {"notes": ["The magnetic cell is twice as large as the crystal's primitive cell. That folds the bands, so the next band can be the same one, brought from another wavevector.", "A check of the slopes at some points suggests that the interpolation makes the holes about 9% too heavy."]}, "run_times": {"this_property": ["r²SCAN+rVV10 single point with band energies, 5 runs (22 atoms, 72 k-points, spin-polarised): from 64 s (bands at 46 k-points) to 3.9 min (bands at 286 k-points) on 16 vCPUs (Intel Xeon), summing to 14 min.", "BoltzTraP2, band interpolation and Boltzmann transport (22 atoms, 16 bands, 575 irreducible k-points): 7 s on 4 vCPUs (Intel Xeon).", "Together these used 3.8 vCPU-hours."]}}